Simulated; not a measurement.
{"series": "surface segregation, as the face changes (dopant: B; its sublattice: cation sites; crystal: AlN; cover: H)", "what_changes": "the face", "about": "These values are gathered from the members' own records, and the series may have further members that aren't given here. A pair of members is compared in the methods that have both. The methods disagree on it if two put it in opposite orders, each by more than any stated margin, and it's otherwise too close to tell if one is within that margin. Signs are counted likewise. A percentage is null where the mean size is within the margin. Agreement between methods doesn't show that they're right.", "quantities": [{"quantity": "the segregation energy from a deep layer to the lowest site in the outermost layer of the atoms that it replaces, with any cover left in place, in eV", "methods_and_checks": ["Plane-wave PAW DFT on slabs in the DFT code, with no zero-point terms. The structures were relaxed with r²SCAN+rVV10, and any other method is a single point on those. This sort of step missed our check against measurements. Against 6 measured segregation enthalpies on Si(001) and Ge(001), r²SCAN+rVV10 was off by 0.29 eV on average (53% of their mean size), and too low in 4. On the same structures the error was 0.30 eV (53%) in HSE06-D3(BJ), 0.26 eV (47%) in rev-vdW-DF2, 0.28 eV (51%) in RPBE. Of 9 differences over 0.3 eV between those cases, r²SCAN+rVV10 had the right sign in 8, and was off by 0.39 eV (72%) on average. The references are all one laboratory's, from growth that may not have reached equilibrium, and no compound was checked. RPBE has no dispersion term, so can put a state that dispersion binds, as it does a large adsorbed molecule, far too high. The methods' agreement is therefore also counted without it. "], "members": [{"member": "(000-1), with one top atom in four uncovered", "r²SCAN+rVV10": -0.9, "HSE06-D3(BJ)": -0.98, "rev-vdW-DF2": -0.86, "RPBE": -0.86, "ωB97M-V": -0.91}, {"member": "(0001), with one top atom in four uncovered", "r²SCAN+rVV10": -1.28, "HSE06-D3(BJ)": -1.28, "rev-vdW-DF2": -1.22, "RPBE": -1.36, "ωB97M-V": -1.28}, {"member": "(0001)-2×2 with N adatoms", "note": "Its own record lists a doubt.", "r²SCAN+rVV10": -0.93, "HSE06-D3(BJ)": -1.01, "rev-vdW-DF2": -0.89, "RPBE": -0.97, "ωB97M-V": -0.92}], "agreement": {"margin": 0.03, "all methods but RPBE": {"on_each_member's_sign": {"agree": 3, "disagree": 0}, "on_each_pair's_order": {"agree": 2, "disagree": 0, "too_close_to_tell": 1}}, "all methods": {"on_each_member's_sign": {"agree": 3, "disagree": 0}, "on_each_pair's_order": {"agree": 2, "disagree": 0, "too_close_to_tell": 1}}, "HSE06-D3(BJ) against r²SCAN+rVV10": {"on_each_member's_sign": {"agree": 3, "disagree": 0}, "on_each_pair's_order": {"agree": 2, "disagree": 0, "too_close_to_tell": 1}, "mean_difference": -0.0533, "mean_absolute_difference_as_percent_of_the_mean_size": 5.1, "mean_absolute_difference_in_changes_between_members_as_percent_of_their_mean_size": 21.1}, "rev-vdW-DF2 against r²SCAN+rVV10": {"on_each_member's_sign": {"agree": 3, "disagree": 0}, "on_each_pair's_order": {"agree": 2, "disagree": 0, "too_close_to_tell": 1}, "mean_difference": 0.0467, "mean_absolute_difference_as_percent_of_the_mean_size": 4.5, "mean_absolute_difference_in_changes_between_members_as_percent_of_their_mean_size": 5.3}, "ωB97M-V against r²SCAN+rVV10": {"on_each_member's_sign": {"agree": 3, "disagree": 0}, "on_each_pair's_order": {"agree": 2, "disagree": 0, "too_close_to_tell": 1}, "mean_difference": 0.0, "mean_absolute_difference_as_percent_of_the_mean_size": 0.6, "mean_absolute_difference_in_changes_between_members_as_percent_of_their_mean_size": 5.3}, "RPBE against r²SCAN+rVV10": {"on_each_member's_sign": {"agree": 3, "disagree": 0}, "on_each_pair's_order": {"agree": 2, "disagree": 0, "too_close_to_tell": 1}, "mean_difference": -0.0267, "mean_absolute_difference_as_percent_of_the_mean_size": 5.1, "mean_absolute_difference_in_changes_between_members_as_percent_of_their_mean_size": 31.6}}}, {"quantity": "the segregation energy from a deep layer to the lowest site in the second outermost layer of the atoms that it replaces, with any cover left in place, in eV", "methods_and_checks": ["Plane-wave PAW DFT on slabs in the DFT code, with no zero-point terms. The structures were relaxed with r²SCAN+rVV10, and any other method is a single point on those. This sort of step missed our check against measurements. Against 6 measured segregation enthalpies on Si(001) and Ge(001), r²SCAN+rVV10 was off by 0.29 eV on average (53% of their mean size), and too low in 4. On the same structures the error was 0.30 eV (53%) in HSE06-D3(BJ), 0.26 eV (47%) in rev-vdW-DF2, 0.28 eV (51%) in RPBE. Of 9 differences over 0.3 eV between those cases, r²SCAN+rVV10 had the right sign in 8, and was off by 0.39 eV (72%) on average. The references are all one laboratory's, from growth that may not have reached equilibrium, and no compound was checked. RPBE has no dispersion term, so can put a state that dispersion binds, as it does a large adsorbed molecule, far too high. The methods' agreement is therefore also counted without it. "], "members": [{"member": "(000-1), with one top atom in four uncovered", "r²SCAN+rVV10": -0.07, "HSE06-D3(BJ)": -0.09, "rev-vdW-DF2": -0.06, "RPBE": -0.06, "ωB97M-V": -0.07}, {"member": "(0001), with one top atom in four uncovered", "r²SCAN+rVV10": -0.2, "HSE06-D3(BJ)": -0.22, "rev-vdW-DF2": -0.19, "RPBE": -0.2, "ωB97M-V": -0.2}, {"member": "(0001)-2×2 with N adatoms", "note": "Its own record lists a doubt.", "r²SCAN+rVV10": -0.28, "HSE06-D3(BJ)": -0.03, "rev-vdW-DF2": -0.3, "RPBE": -0.61, "ωB97M-V": -0.24}], "agreement": {"margin": 0.03, "all methods but RPBE": {"on_each_member's_sign": {"agree": 2, "disagree": 0, "too_close_to_tell": 1}, "on_each_pair's_order": {"agree": 1, "disagree": 2}}, "all methods": {"on_each_member's_sign": {"agree": 2, "disagree": 0, "too_close_to_tell": 1}, "on_each_pair's_order": {"agree": 1, "disagree": 2}}, "HSE06-D3(BJ) against r²SCAN+rVV10": {"on_each_member's_sign": {"agree": 2, "disagree": 0, "too_close_to_tell": 1}, "on_each_pair's_order": {"agree": 1, "disagree": 2}, "mean_difference": 0.07, "mean_absolute_difference_as_percent_of_the_mean_size": 52.7, "mean_absolute_difference_in_changes_between_members_as_percent_of_their_mean_size": 128.6}, "rev-vdW-DF2 against r²SCAN+rVV10": {"on_each_member's_sign": {"agree": 3, "disagree": 0}, "on_each_pair's_order": {"agree": 3, "disagree": 0}, "mean_difference": 0.0, "mean_absolute_difference_as_percent_of_the_mean_size": 7.3, "mean_absolute_difference_in_changes_between_members_as_percent_of_their_mean_size": 14.3}, "ωB97M-V against r²SCAN+rVV10": {"on_each_member's_sign": {"agree": 3, "disagree": 0}, "on_each_pair's_order": {"agree": 3, "disagree": 0}, "mean_difference": 0.0133, "mean_absolute_difference_as_percent_of_the_mean_size": 7.3, "mean_absolute_difference_in_changes_between_members_as_percent_of_their_mean_size": 19.0}, "RPBE against r²SCAN+rVV10": {"on_each_member's_sign": {"agree": 3, "disagree": 0}, "on_each_pair's_order": {"agree": 3, "disagree": 0}, "mean_difference": -0.107, "mean_absolute_difference_as_percent_of_the_mean_size": 61.8, "mean_absolute_difference_in_changes_between_members_as_percent_of_their_mean_size": 161.9}}}]}